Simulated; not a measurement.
{"formula": "BiGaO3", "space_group": "Pnma", "property": "spin–orbit splittings at the band edges", "method": {"name": "r²SCAN with spin–orbit coupling", "program": "dft", "known_error": "In our tests on 11 semiconductors with no atom heavier than tellurium, r²SCAN's split-off energies were typically 5% under the measured ones (in Carrier and Wei, arXiv:cond-mat/0403409), while its gaps are usually too narrow, and its spin splittings have had only one test against measurement (Sakano et al., arXiv:1205.3005)."}, "notes": ["The bands, and so the gap, were made self-consistent with spin–orbit coupling, with no atom moved.", "The crystal has an inversion, which with time reversal keeps every level twofold, so no band's spins are split.", "Coordinates of k are in the reciprocal axes of the conventional cell.", "The remaining notes are on the crystal's structure and ground state.", "With spin–orbit coupling a gap in r²SCAN is usually too narrow, so it needn't be nearer the real one than the gap without."], "caution": "The crystal's structure or ground state is in some doubt; see the notes after the results.", "structure": {"cell": {"a": 5.574, "b": 7.742, "c": 5.408}, "sites": [["Bi", "4c", 0.0472, 0.25, 0.493], ["Ga", "4a", 0, 0, 0], ["O", "4c", 0.4769, 0.25, 0.5863], ["O", "8d", 0.2038, 0.5417, 0.7005]], "relaxed_in": "r²SCAN", "starting_structure": "a calculated one from the Open Quantum Materials Database"}, "values": {"r²SCAN_gap_without_the_coupling_eV": 3.38, "r²SCAN_gap_with_the_coupling_eV": 2.66, "valence_top_at": "near k = (0.42, 0, 0.15)", "conduction_bottom_at": "Γ", "valence_spin_splitting_meV": 0, "valence_spin_splitting_coefficient_α_eV_Å": 0, "conduction_spin_splitting_meV": 0, "conduction_spin_splitting_coefficient_α_eV_Å": 0}, "ground_state": {"method": "r²SCAN", "program": "dft", "energy_above_hull_meV_per_atom": 74, "magnetic_order": "none"}, "notes_on_the_results": {"notes": ["Without the coupling, neither edge is a threefold level that lies clear of the other bands, so no split-off energy is given.", "The remaining notes are on the crystal's structure and ground state.", "Another structure of this formula, a measured one (COD 4002370) in space group Pcca, lies 59 meV per atom below the crystal.", "Without spin–orbit coupling, a wide gap in r²SCAN of an oxide of Bi is typically within about 10% of the measured edge of absorption."]}, "run_times": {"this_property": ["r²SCAN+SOC single point with band energies (20 atoms, 36 k-points, with a search for the band edges over many further k-points): 18 s on 16 vCPUs (AMD EPYC)."]}}